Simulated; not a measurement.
{"formula": "Y3Ge3Si2", "space_group": "P-62m", "property": "electric field gradients and quadrupole couplings", "method": {"name": "r²SCAN", "program": "dft", "known_error": "In our tests on 74 crystals, 83 quadrupole couplings of various elements lay typically 10% from the measured ones, and within 25% four times in five, though small ones can be far off."}, "notes": ["The gradients are for atoms at rest. Vzz is the tensor's principal value of largest size. A coupling is the size of eQVzz/h, for the isotope's tabulated quadrupole moment Q (Stone, IAEA, INDC(NDS)-0833, 2021)."], "caution": "Some of these results are doubtful; see the notes after them.", "structure": {"cell": {"a": 6.812, "c": 4.151}, "sites": [["Y", "3f", 0.3553, 0, 0], ["Ge", "3g", 0.7203, 0, 0.5], ["Si", "2d", "1/3", "2/3", 0.5]], "relaxed_in": "r²SCAN", "starting_structure": "a calculated one, made by putting other elements into a structure from the Materials Project or the Crystallography Open Database and relaxing it with the learned potential PET-OMat"}, "values": {"sites": {"Y": {"Vzz_1e21_V_per_m2": 2.37, "asymmetry": 0.68}, "Ge": {"Vzz_1e21_V_per_m2": -10.1, "asymmetry": 0.15, "Vzz_axis": "along c", "isotope": "73Ge", "quadrupole_coupling_size_MHz": 48.1, "highest_NQR_line_MHz": 8.0}, "Si": {"Vzz_1e21_V_per_m2": -3.1, "asymmetry": 0.0}}}, "ground_state": {"method": "r²SCAN", "program": "dft", "energy_above_hull_meV_per_atom": 10, "magnetic_order": "none"}, "notes_on_the_results": {"notes": ["By Löwdin's projections, Ge's p orbital along the axis of Vzz holds 1.14 electrons, and the two across it 0.88 each on average. These counts move charge from anions to cations, so they compare only between sites with like neighbours, and to about 0.03 electron. In our tests such counts followed large changes of a gradient, but not always those of about 10%.", "At Y and Si, a coarser mesh of k-points may change the gradient by up to a quarter, or by 0.04 × 10²¹ V/m² where it is small."]}, "run_times": {"this_property": ["r²SCAN single point with electric field gradients (8 atoms, 2,880 k-points): 14 s on 16 vCPUs (AMD EPYC).", "r²SCAN single point with electric field gradients (8 atoms, 1,500 k-points): 24 s on 4 vCPUs (AMD EPYC).", "r²SCAN single point (8 atoms, 768 k-points): 23 s on 4 vCPUs (AMD EPYC).", "Together these used 6.9 vCPU-minutes."]}}